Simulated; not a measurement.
{"material": "amorphous SiO₂/largely crystalline HfO₂ with an oxide layer of 75% B and 25% Sn", "family": "dipole layers between amorphous silica and largely crystalline hafnia", "design": {"dopant": "Sn", "codopant": "B", "share": 75}, "added_cations_1e14_per_cm2": {"B": 5.44, "Sn": 1.81}, "method": "Learned potentials made this structure. NEP89 quenched the two films, and PET-MAD relaxed them, and then, with every mass set to 25 u, melted the middle of the stack at 5000 K, held it at 3200 K for 4.5 ps, cooled it to 1400 K in 9 ps and then to 100 K, and relaxed it. r²SCAN at 500 eV (PAW, Γ point, dipole correction) then relaxed it for up to 12 steps, towards 0.12 eV/Å. Atoms tagged 0 stayed where the potentials put them, and those tagged 2 moved as one body. The undoped stacks' and crystalline oxides' values were calculated beforehand in the DFT code, with the same PAW files. A threshold shift is the vacuum step of a blank, which is the same stack with a layer of HfO₂, less this stack's.", "check_against_measurements": "This method missed its check: for six elements, differences between mean shifts were 0.32 V off, where 0.25 was allowed and predicting no change gives 0.44. That supports a large change's direction, and not its size. The other quantities are unchecked. No measured shift was compared for B. No measured shift was compared for Sn.", "limits": "There is no silicon channel, gate metal or fixed charge, and the layer was put at the interface by hand. The potentials have no explicit long-range electrostatics. PET-MAD's energies favour large dipoles more than r²SCAN's do, so it probably exaggerates differences between layers. The slab's free faces can set its gap. The melt's height is fixed by an assumed volume for each oxide, which the added thickness mostly repeats.", "note": "This is one small glass. Its step scatters from glass to glass by 0.6 to 1.2 V, depending on the layer, so only the mean of many is a prediction. A state's shares are as the DFT code divides it among the atoms, and another division would give other shares.", "zero_of_the_shifts": "The blank only adds HfO₂ to HfO₂, which should shift nothing, yet its vacuum step lies 0.26 ± 0.05 V from that of the stack with no layer, for an unknown cause. So the zero of these shifts is unsure by about that much, and those from the blank were mostly more negative than the measured ones. This layer's mean shift is negative from the blank and positive from the stack with no layer, so the calculation doesn't show which way it moves a threshold.", "threshold_shift_of_all_cells_V": {"mean": -0.013, "standard_error": 0.08, "cells": 111, "mean_from_the_stack_with_no_layer": 0.24}, "r2SCAN": {"vacuum_step_hafnia_less_silica_eV": -0.856, "slab_gap_eV": 1.436, "highest_filled_state_shares": {"O": 0.94, "Si": 0.0, "Hf": 0.02, "B": 0.01, "Sn": 0.04}, "lowest_empty_state_shares": {"O": 0.58, "Si": 0.03, "Hf": 0.03, "B": 0.01, "Sn": 0.36}, "threshold_shift_V": -0.771, "largest_force_left_eV_per_angstrom": 2.527, "dopants": {"B": {"effective_coordination_number": 2.96, "oxygen_bond_angstrom": 1.376, "share_of_its_oxygens_on_Si": 0.31, "share_of_its_oxygens_on_Hf": 0.69}, "Sn": {"effective_coordination_number": 4.4, "oxygen_bond_angstrom": 2.054, "share_of_its_oxygens_on_Si": 0.33, "share_of_its_oxygens_on_Hf": 0.78}}, "Si_O_Si_bridges": 43, "oxygens_on_one_Si": 10, "O_O_bonds": 0}, "structure_from_the_learned_potentials": {"cell_angstrom": [10.5, 10.5, 29.0], "elements": "O O O Si O Si Si Si O O O O O O Si O Si Si O O O O O O Si O Si O O Si Si Si O Si O O O Si Si O O O O O O O O Si O O O Si O Si O O O O O O Si O Si O Si O Si O Si O Si O O O O O O O Hf O O O O O O Hf Hf Hf O Hf O Hf O O Hf O O O O O O O O O O Hf O O Hf O O O O Hf O Hf Hf O O O O Hf O Hf O O Hf O O O Hf Hf O O Hf Hf Hf Hf O Hf Hf O O Hf O O O O B B Sn B B B O O O O O O O O Sn B O", "tags": "101000111111111001111000110001010101111100111011101011100000001001110000112112112122122211111222121211211222112211112222212112211111212222212221111111111111111111111", "positions_angstrom": [[5.848, 7.735, 11.764], [4.009, 0.845, 5.885], [0.755, 1.423, 12.827], [4.506, 9.771, 6.0], [3.148, 3.468, 6.352], [2.521, 4.906, 6.949], [3.418, 4.948, 9.913], [9.07, 2.98, 9.448], [5.076, 10.448, 12.32], [9.957, 6.007, 10.996], [8.868, 2.44, 12.643], [8.61, 8.903, 14.95], [1.99, 5.374, 10.524], [8.362, 7.571, 12.365], [0.759, 4.229, 14.416], [4.399, 2.02, 8.245], [7.486, 9.611, 6.191], [4.308, 1.997, 9.884], [3.307, 1.215, 13.54], [3.305, 0.974, 10.698], [7.581, 10.271, 11.704], [7.993, 0.663, 6.05], [10.472, 0.589, 6.434], [8.596, 8.468, 5.777], [6.133, 0.193, 11.136], [7.351, 6.182, 10.367], [9.773, 7.464, 6.333], [3.448, 8.718, 5.289], [9.188, 4.302, 8.462], [3.488, 0.326, 12.195], [3.411, 1.947, 6.947], [8.443, 6.157, 11.572], [0.634, 7.739, 5.443], [10.423, 2.602, 12.148], [2.069, 1.305, 7.606], [2.607, 9.474, 12.268], [1.444, 7.125, 12.423], [8.679, 9.072, 11.826], [0.988, 6.537, 10.994], [7.815, 3.261, 10.436], [2.666, 6.396, 6.241], [0.243, 10.16, 8.83], [9.223, 8.83, 10.318], [3.734, 3.431, 10.314], [0.467, 4.022, 12.811], [9.349, 5.873, 6.26], [5.773, 9.716, 9.931], [2.568, 8.07, 13.081], [1.103, 7.796, 9.963], [8.902, 1.745, 8.328], [5.797, 1.621, 10.423], [9.834, 4.478, 6.974], [4.627, 5.768, 10.578], [7.646, 3.362, 12.091], [10.331, 2.712, 10.482], [1.863, 9.152, 7.129], [10.144, 7.732, 7.91], [6.03, 9.548, 5.418], [9.42, 3.087, 6.168], [0.948, 4.583, 7.122], [9.185, 1.55, 6.728], [3.348, 5.159, 8.306], [5.852, 6.792, 10.432], [7.209, 9.273, 7.754], [2.166, 7.961, 6.014], [6.248, 2.908, 12.697], [10.417, 8.626, 9.248], [8.01, 4.915, 12.501], [1.078, 0.036, 7.49], [4.611, 9.432, 7.598], [5.838, 8.989, 8.552], [5.655, 7.423, 8.94], [0.352, 9.687, 14.994], [5.946, 6.072, 18.046], [1.68, 4.337, 23.659], [2.428, 0.468, 16.382], [8.354, 8.052, 19.545], [4.119, 0.828, 23.709], [6.836, 9.42, 15.605], [0.459, 4.313, 20.075], [1.715, 2.59, 21.702], [0.898, 5.784, 17.894], [1.679, 0.837, 23.655], [6.931, 7.831, 23.66], [5.843, 0.807, 20.076], [5.556, 4.331, 22.186], [0.308, 4.334, 22.184], [8.224, 6.08, 23.284], [1.825, 3.119, 14.894], [7.025, 2.595, 19.481], [5.917, 8.421, 14.106], [1.894, 5.85, 19.691], [7.935, 0.5, 16.608], [4.121, 4.33, 23.71], [5.556, 0.829, 22.187], [9.369, 0.833, 23.711], [1.293, 5.694, 14.766], [1.717, 9.582, 21.701], [9.994, 9.628, 17.847], [9.372, 4.332, 23.709], [4.006, 7.367, 13.115], [0.628, 7.536, 19.962], [9.688, 2.585, 21.894], [6.416, 8.977, 17.519], [8.238, 0.745, 19.429], [8.223, 9.58, 23.285], [9.693, 9.585, 21.896], [4.44, 2.58, 21.896], [6.995, 9.66, 19.577], [3.034, 4.098, 19.592], [6.966, 6.082, 21.7], [9.691, 6.082, 21.89], [0.994, 7.884, 16.539], [4.648, 4.478, 18.334], [5.777, 7.932, 20.003], [9.727, 4.335, 18.414], [8.222, 2.582, 23.286], [4.441, 9.579, 21.893], [6.967, 9.576, 21.702], [6.931, 4.334, 23.656], [1.681, 7.83, 23.653], [1.5, 1.215, 14.764], [1.717, 6.078, 21.697], [10.072, 7.753, 18.316], [3.487, 6.591, 18.93], [4.441, 6.08, 21.893], [0.305, 0.835, 22.186], [3.654, 9.609, 17.948], [0.361, 1.049, 19.964], [8.265, 4.407, 19.822], [9.752, 1.054, 18.112], [1.791, 2.434, 19.532], [9.373, 7.83, 23.706], [10.138, 1.642, 15.687], [0.308, 7.831, 22.181], [5.559, 7.829, 22.186], [2.972, 6.079, 23.282], [2.971, 2.581, 23.285], [4.121, 7.829, 23.71], [7.274, 6.206, 19.524], [2.972, 9.578, 23.284], [6.965, 2.58, 21.703], [6.928, 0.83, 23.656], [4.66, 7.915, 18.014], [9.728, 9.604, 12.945], [2.988, 1.271, 18.552], [6.275, 0.859, 15.068], [0.571, 2.745, 17.986], [5.29, 7.87, 13.035], [9.322, 2.711, 15.429], [5.008, 2.611, 14.341], [7.402, 1.382, 15.746], [9.668, 9.394, 14.29], [3.033, 0.272, 17.62], [8.54, 2.772, 18.001], [9.838, 3.976, 15.244], [2.208, 8.357, 14.62], [7.942, 2.569, 15.353], [8.816, 6.13, 18.002], [3.43, 4.585, 16.79], [5.794, 4.378, 20.124], [5.755, 2.89, 17.999], [2.336, 6.161, 16.369], [1.182, 8.65, 15.454], [3.95, 7.289, 16.319]]}, "structure_after_r2SCAN": {"cell_angstrom": [10.5, 10.5, 29.0], "elements": "O O O Si O Si Si Si O O O O O O Si O Si Si O O O O O O Si O Si O O Si Si Si O Si O O O Si Si O O O O O O O O Si O O O Si O Si O O O O O O Si O Si O Si O Si O Si O Si O O O O O O O Hf O O O O O O Hf Hf Hf O Hf O Hf O O Hf O O O O O O O O O O Hf O O Hf O O O O Hf O Hf Hf O O O O Hf O Hf O O Hf O O O Hf Hf O O Hf Hf Hf Hf O Hf Hf O O Hf O O O O B B Sn B B B O O O O O O O O Sn B O", "tags": "101000111111111001111000110001010101111100111011101011100000001001110000112112112122122211111222121211211222112211112222212112211111212222212221111111111111111111111", "positions_angstrom": [[6.023, 7.679, 11.61], [4.009, 0.845, 5.885], [0.815, 1.367, 12.621], [4.506, 9.771, 6.0], [3.148, 3.468, 6.352], [2.521, 4.906, 6.949], [3.495, 4.94, 9.909], [9.009, 2.988, 9.431], [5.05, 10.415, 12.302], [10.078, 5.964, 10.997], [8.781, 2.347, 12.576], [8.638, 8.789, 14.773], [2.175, 5.511, 10.64], [8.455, 7.537, 12.333], [0.724, 4.065, 14.414], [4.399, 2.02, 8.245], [7.486, 9.611, 6.191], [4.292, 1.99, 9.869], [3.47, 1.635, 13.367], [3.304, 0.913, 10.633], [7.57, 10.228, 11.722], [7.993, 0.663, 6.05], [10.472, 0.589, 6.434], [8.596, 8.468, 5.777], [6.135, 0.18, 11.134], [7.532, 6.161, 10.25], [9.773, 7.464, 6.333], [3.448, 8.718, 5.289], [9.188, 4.302, 8.462], [3.521, 0.476, 12.185], [3.411, 1.947, 6.947], [8.549, 6.138, 11.525], [0.634, 7.739, 5.443], [10.35, 2.525, 12.085], [2.069, 1.305, 7.606], [2.495, 9.798, 12.648], [1.385, 7.342, 12.397], [8.711, 9.048, 11.791], [1.061, 6.612, 10.995], [7.742, 3.263, 10.432], [2.666, 6.396, 6.241], [0.243, 10.16, 8.83], [9.19, 8.813, 10.263], [3.638, 3.386, 10.306], [0.316, 3.907, 12.844], [9.349, 5.873, 6.26], [5.766, 9.77, 9.898], [2.591, 8.188, 13.034], [1.134, 7.832, 9.922], [8.902, 1.745, 8.328], [5.764, 1.658, 10.524], [9.834, 4.478, 6.974], [4.868, 5.563, 10.49], [7.608, 3.38, 12.094], [10.271, 2.718, 10.447], [1.863, 9.152, 7.129], [10.144, 7.732, 7.91], [6.03, 9.548, 5.418], [9.42, 3.087, 6.168], [0.948, 4.583, 7.122], [9.185, 1.55, 6.728], [3.348, 5.159, 8.306], [6.002, 6.686, 10.333], [7.209, 9.273, 7.754], [2.166, 7.961, 6.014], [6.149, 3.084, 12.799], [10.416, 8.632, 9.23], [8.05, 4.911, 12.46], [1.078, 0.036, 7.49], [4.611, 9.432, 7.598], [5.838, 8.989, 8.552], [5.655, 7.423, 8.94], [0.475, 9.352, 14.877], [6.269, 5.64, 17.577], [1.951, 3.822, 23.141], [2.675, 0.138, 15.866], [8.582, 7.457, 19.262], [4.39, 0.312, 23.191], [6.868, 9.341, 15.364], [0.808, 3.799, 19.524], [1.986, 2.075, 21.184], [1.297, 5.119, 17.318], [1.95, 0.322, 23.137], [7.202, 7.316, 23.142], [6.123, 0.296, 19.502], [5.827, 3.816, 21.668], [0.579, 3.818, 21.665], [8.496, 5.565, 22.765], [1.776, 2.931, 14.857], [7.298, 2.08, 19.015], [5.885, 8.42, 13.888], [2.169, 5.329, 19.18], [7.734, 0.37, 16.342], [4.392, 3.814, 23.192], [5.827, 0.314, 21.669], [9.64, 0.317, 23.193], [1.381, 5.509, 14.594], [1.988, 9.066, 21.183], [9.662, 9.142, 17.415], [9.643, 3.816, 23.191], [4.0, 7.526, 12.648], [0.932, 7.002, 19.417], [9.959, 2.069, 21.375], [6.776, 8.499, 17.133], [8.569, 0.37, 19.232], [8.494, 9.064, 22.767], [9.964, 9.07, 21.378], [4.711, 2.064, 21.378], [7.377, 9.224, 19.13], [3.354, 3.604, 18.802], [7.237, 5.567, 21.182], [9.962, 5.567, 21.372], [1.276, 7.62, 16.501], [5.044, 4.02, 17.735], [5.945, 7.481, 19.498], [10.084, 3.829, 17.838], [8.493, 2.066, 22.768], [4.712, 9.063, 21.375], [7.238, 9.061, 21.184], [7.202, 3.818, 23.138], [1.952, 7.315, 23.135], [1.421, 1.045, 14.547], [1.988, 5.563, 21.179], [10.193, 7.322, 17.928], [3.646, 6.023, 18.041], [4.712, 5.564, 21.375], [0.576, 0.32, 21.668], [4.096, 9.178, 17.176], [0.757, 0.478, 19.435], [8.605, 3.891, 19.288], [10.043, 0.56, 17.93], [2.162, 1.914, 19.025], [9.644, 7.315, 23.188], [10.032, 1.351, 15.205], [0.579, 7.316, 21.663], [5.83, 7.314, 21.668], [3.243, 5.564, 22.764], [3.242, 2.066, 22.766], [4.392, 7.314, 23.192], [7.612, 5.647, 19.092], [3.244, 9.063, 22.766], [7.236, 2.065, 21.185], [7.199, 0.315, 23.138], [5.053, 7.458, 17.613], [9.806, 9.588, 12.858], [3.406, 0.778, 18.036], [5.96, 1.016, 15.056], [0.927, 2.172, 17.483], [5.327, 7.905, 12.781], [9.258, 2.489, 15.293], [4.925, 2.59, 14.336], [7.181, 1.416, 15.682], [9.756, 9.214, 14.184], [3.406, -0.136, 17.035], [8.892, 2.23, 17.586], [9.883, 3.765, 15.416], [2.448, 8.105, 14.637], [7.878, 2.492, 15.19], [9.147, 5.646, 17.531], [4.332, 4.284, 15.631], [6.062, 3.848, 19.533], [6.146, 2.466, 17.336], [2.734, 5.802, 16.012], [1.376, 8.392, 15.411], [4.389, 6.804, 15.77]]}, "run_times": ["melt and quench of 2 cells with the learned potential PET-MAD, 64 runs (165 atoms): 3,891 to 7,274 s each on 4 vCPUs (AMD EPYC).", "r²SCAN relaxation, 127 runs (165 atoms): 132 to 909 s each on 16 vCPUs (AMD EPYC, Intel Xeon).", "HSE06 single point, 4 runs (165 atoms): 714 to 772 s each on 16 vCPUs (Intel Xeon)."]}